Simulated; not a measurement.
{"title": "Electromigration barriers: the Si vacancy on HfSi(001)", "crystal": {"formula": "HfSi", "structure": "FeB type", "space group": "Pnma (62)", "r²SCAN conventional cell's edges in Å, and its angles": [6.868, 3.771, 5.226, 90.0, 90.0, 90.0]}, "face": "An ideal cut, bare and relaxed, with no search for a reconstruction or segregation. It has Hf and Si outermost. Of this plane's 2 ideal cuts it's the lowest in r²SCAN, at the exact composition. Those cuts are all between whole layers. A face with only part of its top layer wasn't among them, and can be lower.", "method": "Plane-wave PAW DFT, in a periodic slab of 64 atoms, 9.1 Å thick, with its lowest layers held, about 15 Å of vacuum and a dipole correction, at the perfect crystal's lattice at 0 K, with no spin–orbit coupling or zero-point energy. The learned potential PET-MAD proposed the starting structures, and gives none of the values. Structures and vibrations are r²SCAN's, without spin, with 0.25 eV of Gaussian smearing and k-points about 0.23 Å⁻¹ apart. Energies are single points on an interpolated mesh that is twice as fine, extrapolated from 0.15 eV of smearing to none, each with a search for lower electronic and magnetic states at 0.31 Å⁻¹. PBEsol and RPBE take those structures, scaled to their own volumes of the crystal. The smooth cutoff's middle is 360 eV in r²SCAN and 360 eV in the others. The vibrations of form 2 were run separately, in 2 minutes on an H100, and aren't among its listed runs.", "lab_check": "This method missed its lab check. The main method differed from 11 measured barriers of a metal's own adatom, on faces of Al, Cu, Ir, Rh and W, by 22% on average (9 too high), and gave no value for 1 more. Our limit for passing is 20%. Vacancies, formation energies and compounds' faces are unchecked.", "our_tests": "In r²SCAN, on pure metals, larger slabs moved 47 defects' easiest barriers on average by 5% of their mean size (0.29 eV at most, and 8 by over 10%), their formation energies by 10% (0.22 eV, and 22), and 39 activation energies by 4% (0.28 eV, and 7). Denser k-points moved barriers and activation energies by under 1% on average, and δD's prefactor by up to twofold. Compounds' faces weren't tested so. A search can miss a lower form or route. ", "about": "As this defect travels it carries 1 Si atom the other way. A migration barrier is the highest saddle of the lowest route found on which the defect advances without end, over the lowest form that has the same atoms, which needn't lie on that route. How much it carries depends on its number too, so the activation energy adds its formation energy, with atoms taken from or given to the bulk. That is an effective energy at 300 °C, with the chemical potentials that the bulk's single defects set at the exact composition. δD is its number per area in equilibrium, with its vibrations' entropy, times its diffusion coefficient and an atom's volume, on a terrace with no steps or thermal expansion. Neither δD nor the activation energy is given where it forms for under 0.15 eV in this slab, since a face with so cheap a defect wouldn't stay as it was cut. Rates are from classical harmonic transition-state theory, with the forms in equilibrium with each other, and are poor for barriers under about 0.15 eV. All methods use r²SCAN's vibrations of all the free atoms, in which any mode under 0.6 THz counts as that, but for a saddle's unstable one. Diffusion is that of a walk on the listed hops. A hop with no prefactor of its own takes that of r²SCAN's limiting one, and a form with no vibrations of its own takes the entropy of r²SCAN's lowest. The walk's count of parallel paths can be threefold off. The temperatures stand for a working chip, an accelerated test and the hottest step in making its wiring, at zero pressure. The current's force isn't calculated here. Lengths are in Å, volumes in Å³, charges in e and moments in μB. Bader charges are rough, and are left out where the program found their basins unstable.", "search": {"about": "The potential tried hops of near atoms of either element into an empty site, and of two in a chain where one alone fell back. The defect had to stay within about 5 Å across, with at most three further misplaced atoms or empty sites, and no deeper than 1.6 Å. That width left out its displaced neighbours. A second search, from another seed, went on from the first. It sought no saddle over 7 eV. r²SCAN screened the likely hops by single points, and refined the lowest routes by climbing-image elastic bands.", "on the potential": {"forms": 11, "elastic bands": 36}, "in r²SCAN": {"single points": 15, "relaxations": 2, "elastic bands": 5}}, "supercell": [[7.5422, -6.8676, 0.0], [7.5422, 6.8676, 0.0], [0.0, 0.0, 24.0]], "top layers of the clean face, in r²SCAN": {"Si": {"mean Bader charge": -1.33}, "Hf": {"mean Bader charge": 1.39}}, "forms, with energies over each method's lowest": [{"form": 1, "energy, eV": {"r²SCAN": 0.0, "PBEsol": 0.0, "RPBE": 0.0}, "in r²SCAN": {"parts": [{"part": "Si vacancy", "site's depth under the top": 1.0, "neighbours": {"Si": "2 at 2.47", "Hf": "4 at 2.77, 1 at 2.91, 1 at 2.96"}, "neighbours in the perfect cell": {"Si": "2 at 2.54", "Hf": "2 at 2.70, 2 at 2.75, 2 at 2.95"}, "neighbours' mean Bader charges": {"Si": -1.65, "Hf": 1.33}}], "structure": {"elements, in order": "Si12Hf12Si19Hf20", "positions": [[10.3705, -3.1385, 6.5697], [2.8283, 0.2953, 7.728], [8.485, -0.2953, 9.1828], [6.5994, 3.7291, 6.5697], [6.5994, 0.2953, 7.728], [12.2561, -0.2953, 9.1828], [10.3705, 3.7291, 6.5697], [10.3705, 0.2953, 7.728], [0.9428, -0.2953, 9.1828], [6.5994, -3.1385, 6.5697], [14.1416, 0.2953, 7.728], [4.7139, -0.2953, 9.1828], [8.485, -1.2051, 6.5], [8.485, -4.6389, 7.7977], [10.3705, -2.2286, 9.1131], [12.2561, -1.2051, 6.5], [4.7139, 2.2287, 7.7977], [6.5994, 4.639, 9.1131], [8.485, 5.6625, 6.5], [8.485, 2.2287, 7.7977], [2.8283, -2.2286, 9.1131], [4.7139, -1.2051, 6.5], [12.2561, 2.2287, 7.7977], [6.5994, -2.2286, 9.1131], [8.4848, -3.7346, 10.3299], [10.3817, -3.1457, 11.7692], [2.8092, 0.2759, 12.9582], [8.4846, -3.5472, 15.6334], [4.7189, 3.1309, 10.3239], [6.6034, 3.7008, 11.7838], [6.6138, 0.2294, 13.0403], [12.2653, -0.2901, 14.5558], [4.703, 3.2393, 15.5947], [8.4849, 3.115, 10.3284], [10.3663, 3.7007, 11.7839], [10.3556, 0.2293, 13.0402], [0.943, -0.275, 14.5706], [8.4847, 3.1229, 15.5881], [4.7087, -3.7369, 10.3238], [6.5878, -3.1456, 11.7693], [14.1607, 0.276, 12.9581], [4.704, -0.2898, 14.5554], [4.7242, -3.6294, 15.5947], [2.8319, 1.2082, 10.3831], [8.4846, -1.229, 11.7489], [8.485, -4.6396, 12.9925], [10.3929, -2.2794, 14.301], [2.8079, 1.4519, 15.4581], [6.591, 1.1868, 10.4075], [12.2707, -1.2221, 11.7628], [4.7093, 2.1783, 12.9784], [6.6139, 4.5952, 14.3071], [6.5272, 1.4411, 15.4626], [10.3787, 1.1868, 10.4074], [8.4849, 5.6341, 11.7551], [8.4848, 2.1587, 13.0006], [2.8138, -2.2728, 14.3073], [10.4418, 1.4408, 15.4622], [6.5959, -5.6594, 10.3832], [4.6988, -1.2222, 11.7625], [12.2606, 2.1781, 12.9782], [6.5762, -2.2796, 14.3014], [6.6195, -5.4162, 15.458]]}}}, {"form": 2, "energy, eV": {"r²SCAN": 0.28, "PBEsol": 0.04, "RPBE": 0.24}, "in r²SCAN": {"parts": [{"part": "Si vacancy", "site's depth under the top": 0.0}], "its vibrations' entropy over form 1's, in k": 0.7, "its share of these defects at 300 °C": 0.01}}], "hops, with energies likewise": [{"hop": 1, "from form": 2, "to form": 1, "moves": ["Si goes 3.37 Å, from Si's site to Si's site"], "saddle, eV": {"r²SCAN": 2.0, "PBEsol": 1.88, "RPBE": 1.82}}, {"hop": 2, "from form": 1, "to form": 1, "moves": ["Si goes 3.79 Å, from Si's site to Si's site"], "saddle, eV": {"r²SCAN": 2.34, "PBEsol": 2.48, "RPBE": 2.12}, "r²SCAN Vineyard prefactor from form 1, THz": 100.0}, {"hop": 3, "from form": 2, "to form": 1, "moves": ["Si goes 5.11 Å, from Si's site to Si's site"], "saddle, eV": {"r²SCAN": 2.92, "PBEsol": 2.85, "RPBE": 2.65}}, {"hop": 4, "from form": 1, "to form": 2, "moves": ["Si goes 3.51 Å, from Si's site to Si's site"], "saddle, eV": {"r²SCAN": 2.95, "PBEsol": 2.94, "RPBE": 2.66}, "r²SCAN Vineyard prefactor from form 1, THz": 150.0}], "directions": {"along [010]": {"the hops in one period of r²SCAN's route, each in some orientation and sense": [2], "limiting hop": {"r²SCAN": 2, "PBEsol": 2, "RPBE": 2}, "migration barrier, eV": {"r²SCAN": 2.34, "PBEsol": 2.48, "RPBE": 2.12, "spread": "0.37 eV, or 16% of their mean size"}, "activation energy, with its formation, eV": {"r²SCAN": 3.95, "PBEsol": 4.24, "RPBE": 3.6, "spread": "0.64 eV, or 16% of their mean size"}, "rates": {"r²SCAN unstable mode, i THz": 3.6, "r²SCAN Vineyard prefactor from form 1, in the fixed cell, THz": 100.0, "log10 of the passages over one such saddle each way, per second, over the number of defects in the lowest form": {"100 °C": {"r²SCAN": -17.5, "PBEsol": -19.5, "RPBE": -14.6, "spread": 4.9}, "300 °C": {"r²SCAN": -6.5, "PBEsol": -7.8, "RPBE": -4.6, "spread": 3.2}, "400 °C": {"r²SCAN": -3.5, "PBEsol": -4.6, "RPBE": -1.8, "spread": 2.8}}}, "log10 of the defect's own diffusion coefficient at 300 °C, in cm²/s": {"r²SCAN": -21.4, "PBEsol": -22.9, "RPBE": -19.4}, "log10 of δD, in cm³/s": {"100 °C": {"r²SCAN": -61.8, "PBEsol": -65.8, "RPBE": -57.1, "spread": 8.7}, "300 °C": {"r²SCAN": -43.2, "PBEsol": -45.8, "RPBE": -40.2, "spread": 5.6}, "400 °C": {"r²SCAN": -38.1, "PBEsol": -40.3, "RPBE": -35.5, "spread": 4.8}}, "limiting saddle, in r²SCAN": {"moving atoms": [{"element": "Si", "off the straight line": 2.63, "neighbours": {"Si": "1 at 2.43, 1 at 2.93", "Hf": "1 at 2.60, 1 at 3.07"}, "Bader charge": -0.6}], "structure": {"elements, in order": "Si12Hf12Si19Hf20", "positions": [[10.3705, -3.1385, 6.5697], [2.8283, 0.2953, 7.728], [8.485, -0.2953, 9.1828], [6.5994, 3.7291, 6.5697], [6.5994, 0.2953, 7.728], [12.2561, -0.2953, 9.1828], [10.3705, 3.7291, 6.5697], [10.3705, 0.2953, 7.728], [0.9428, -0.2953, 9.1828], [6.5994, -3.1385, 6.5697], [14.1416, 0.2953, 7.728], [4.7139, -0.2953, 9.1828], [8.485, -1.2051, 6.5], [8.485, -4.6389, 7.7977], [10.3705, -2.2286, 9.1131], [12.2561, -1.2051, 6.5], [4.7139, 2.2287, 7.7977], [6.5994, 4.639, 9.1131], [8.485, 5.6625, 6.5], [8.485, 2.2287, 7.7977], [2.8283, -2.2286, 9.1131], [4.7139, -1.2051, 6.5], [12.2561, 2.2287, 7.7977], [6.5994, -2.2286, 9.1131], [8.4713, -3.7387, 10.3256], [10.364, -3.1408, 11.7242], [2.8303, 0.3183, 12.983], [8.4737, -3.3756, 15.6448], [4.7256, 3.1317, 10.3308], [6.6285, 3.7071, 11.7862], [6.5794, 0.2304, 13.0768], [10.712, -1.8033, 16.7073], [4.7265, 3.5026, 15.6899], [8.4859, 3.1198, 10.3304], [10.3721, 3.6851, 11.7974], [10.3719, 0.2103, 12.9682], [0.9957, -0.2411, 14.6058], [8.6361, 2.9566, 15.578], [4.7123, -3.7492, 10.3275], [6.5696, -3.162, 11.7787], [14.1593, 0.2204, 13.0838], [4.6726, -0.2374, 14.596], [4.6052, -3.8828, 15.5687], [2.8276, 1.2104, 10.3844], [8.4322, -1.2149, 11.7228], [8.4767, -4.6241, 13.0152], [10.3342, -2.1792, 14.1606], [2.8265, 1.6127, 15.481], [6.5916, 1.1865, 10.412], [12.2996, -1.2201, 11.7307], [4.7083, 2.2683, 13.0304], [6.7895, 4.5422, 14.3379], [6.4611, 1.5575, 15.4632], [10.3701, 1.1909, 10.389], [8.5161, 5.6488, 11.7719], [8.4807, 2.1209, 12.9824], [2.8334, -2.277, 14.3254], [10.4304, 0.9888, 15.4673], [6.6062, -5.6835, 10.4111], [4.6849, -1.217, 11.7697], [12.2654, 2.1219, 12.9754], [6.4406, -2.3224, 14.3248], [6.736, -5.3352, 15.48]]}}}, "across [010]": {"the hops in one period of r²SCAN's route, each in some orientation and sense": [4, 3], "limiting hop": {"r²SCAN": 4, "PBEsol": 4, "RPBE": 4}, "migration barrier, eV": {"r²SCAN": 2.95, "PBEsol": 2.94, "RPBE": 2.66, "spread": "0.29 eV, or 10% of their mean size"}, "activation energy, with its formation, eV": {"r²SCAN": 4.57, "PBEsol": 4.69, "RPBE": 4.14, "spread": "0.55 eV, or 12% of their mean size"}, "rates": {"r²SCAN unstable mode, i THz": 4.4, "r²SCAN Vineyard prefactor from form 1, in the fixed cell, THz": 150.0, "log10 of the passages over one such saddle each way, per second, over the number of defects in the lowest form": {"100 °C": {"r²SCAN": -25.7, "PBEsol": -25.5, "RPBE": -21.8, "spread": 3.9}, "300 °C": {"r²SCAN": -11.8, "PBEsol": -11.6, "RPBE": -9.2, "spread": 2.6}, "400 °C": {"r²SCAN": -7.9, "PBEsol": -7.8, "RPBE": -5.7, "spread": 2.2}}}, "log10 of the defect's own diffusion coefficient at 300 °C, in cm²/s": {"r²SCAN": -26.1, "PBEsol": -26.2, "RPBE": -23.6}, "log10 of δD, in cm³/s": {"100 °C": {"r²SCAN": -69.5, "PBEsol": -71.2, "RPBE": -63.8, "spread": 7.4}, "300 °C": {"r²SCAN": -48.0, "PBEsol": -49.1, "RPBE": -44.3, "spread": 4.8}, "400 °C": {"r²SCAN": -42.0, "PBEsol": -43.0, "RPBE": -38.9, "spread": 4.1}}, "limiting saddle, in r²SCAN": {"moving atoms": [{"element": "Si", "off the straight line": 0.9, "neighbours": {"Hf": "2 at 2.47, 1 at 2.83"}, "Bader charge": -1.18}], "structure": {"elements, in order": "Si12Hf12Si19Hf20", "positions": [[10.3705, -3.1385, 6.5697], [2.8283, 0.2953, 7.728], [8.485, -0.2953, 9.1828], [6.5994, 3.7291, 6.5697], [6.5994, 0.2953, 7.728], [12.2561, -0.2953, 9.1828], [10.3705, 3.7291, 6.5697], [10.3705, 0.2953, 7.728], [0.9428, -0.2953, 9.1828], [6.5994, -3.1385, 6.5697], [14.1416, 0.2953, 7.728], [4.7139, -0.2953, 9.1828], [8.485, -1.2051, 6.5], [8.485, -4.6389, 7.7977], [10.3705, -2.2286, 9.1131], [12.2561, -1.2051, 6.5], [4.7139, 2.2287, 7.7977], [6.5994, 4.639, 9.1131], [8.485, 5.6625, 6.5], [8.485, 2.2287, 7.7977], [2.8283, -2.2286, 9.1131], [4.7139, -1.2051, 6.5], [12.2561, 2.2287, 7.7977], [6.5994, -2.2286, 9.1131], [8.4849, -3.7248, 10.3216], [10.3652, -3.1175, 11.7577], [2.7803, 0.2615, 12.9316], [8.4851, -3.4919, 15.6606], [4.7159, 3.1308, 10.3239], [6.613, 3.6472, 11.7982], [6.562, 0.2743, 13.0489], [12.377, -0.3653, 14.467], [4.5623, 3.4341, 15.626], [8.4849, 3.0997, 10.3456], [10.357, 3.6472, 11.7982], [10.408, 0.2743, 13.0489], [0.9429, -0.3299, 14.5546], [8.4851, 1.1537, 15.9209], [4.7118, -3.7368, 10.3239], [6.6049, -3.1175, 11.7577], [14.1898, 0.2615, 12.9317], [4.5931, -0.3653, 14.4669], [4.8659, -3.4335, 15.6259], [2.8236, 1.2158, 10.3744], [8.485, -1.1898, 11.7466], [8.4851, -4.6239, 13.0021], [10.2764, -2.1597, 14.2813], [2.7662, 1.493, 15.4368], [6.584, 1.1933, 10.4027], [12.2899, -1.2301, 11.739], [4.6484, 2.2007, 12.9829], [6.6163, 4.5592, 14.2771], [6.0575, 1.4127, 15.5705], [10.3859, 1.1933, 10.4027], [8.485, 5.5972, 11.7503], [8.4851, 2.153, 13.269], [2.8116, -2.3084, 14.2771], [10.9127, 1.413, 15.5704], [6.6042, -5.6518, 10.3744], [4.6802, -1.2301, 11.739], [12.3217, 2.2007, 12.9829], [6.6938, -2.1596, 14.2813], [6.6618, -5.3746, 15.4369]]}}}}, "for reference, copper's vacancy on (111), calculated alike": {"migration barrier, eV": {"r²SCAN": 0.74, "PBEsol": 0.75, "RPBE": 0.63}, "activation energy, with its formation, eV": {"PBEsol": 1.68, "RPBE": 1.35}}, "doubts": ["Some of these results are doubtful; see the notes after them."], "notes_on_the_results": {"doubts": ["The search found other magnetic states, lower by up to 0.02 eV in r²SCAN. Their energies are used, but their structures weren't relaxed again. r²SCAN tends to overstate metals' magnetism.", "In r²SCAN the Si adatom on (001) forms for under 0.15 eV, so in equilibrium this face wouldn't stay as it was cut."]}, "run_times": ["r²SCAN relaxation of the crystal, and its stresses in each functional, in the DFT code (8 atoms): 178 s on 16 vCPUs (Intel Xeon).", "r²SCAN relaxation of the clean face in the DFT code (16 atoms): 35 s on 16 vCPUs (Intel Xeon).", "r²SCAN relaxation, 3 runs (63 to 64 atoms): 8 to 10 s each on one H100.", "r²SCAN single point, with a search for lower electronic states, in the DFT code, 7 runs (63 to 64 atoms): 21 to 41 s each on one H100.", "PBEsol single point, with a search for lower electronic states, in the DFT code (64 atoms): 150 s on 16 vCPUs (Intel Xeon).", "RPBE single point, with a search for lower electronic states, in the DFT code (64 atoms): 311 s on 16 vCPUs (Intel Xeon).", "r²SCAN vibrations in the DFT code (64 atoms): 1,692 s on 16 vCPUs (Intel Xeon).", "search for forms and paths on a learned potential, 2 runs (63 atoms): 316 to 443 s each on 16 vCPUs (AMD EPYC).", "r²SCAN single points on proposed structures in the DFT code, 3 runs (63 atoms): 237 to 1,028 s each on 16 vCPUs (Intel Xeon).", "r²SCAN climbing-image elastic band in the DFT code, 5 runs (63 atoms): 28 to 48 s each on one H100.", "PBEsol single point, with a search for lower electronic states, in the DFT code, 6 runs (63 atoms): 13 to 25 s each on one H100.", "RPBE single point, with a search for lower electronic states, in the DFT code, 6 runs (63 atoms): 16 to 24 s each on one H100.", "r²SCAN vibrations, for some of the atoms, in the DFT code, 7 runs (63 atoms): 73 to 102 s each on one H100."]}